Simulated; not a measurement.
{"series": "HBr splitting across the bonds of amorphous SiOₓ with x = 1.75", "what_changes": "the bond", "about": "These values are gathered from the members' own records, and the series may have further members that aren't given here. A pair of members is compared in the methods that have both. The methods disagree on it if two put it in opposite orders, each by more than any stated margin, and it's otherwise too close to tell if one is within that margin. Signs are counted likewise. A percentage is null where the mean size is within the margin. Agreement between methods doesn't show that they're right.", "quantities": [{"quantity": "the lowest top over the free gas, in eV", "methods_and_checks": ["Plane-wave PAW DFT in VASP 6.6.1, at Γ, in periodic amorphous cells with no surface, which a learned potential quenched or annealed and DFT relaxed. The learned potential PET-MAD searched the bonds, and r²SCAN+rVV10 repeated a few. The other methods are single points at its structures. A molecule H–Y splits across a bond M–X, to give M–Y and X–H. It reacts, with no second one to help it, and energies have no zero-point term. A top is a path's highest saddle, and its barrier counts from the lowest minimum found before it, inside the film. A lowest value is among the few bonds that DFT repeated, and a typical one is a mean over about three near the potential's median. Energies over the free gas include the strain of making room in a cell of fixed volume, which a surface would spare, and which can outweigh the bonds' own energies in a dense film or for a large molecule. At a metal, Y usually ends among several cations, of which M is only one and needn't be the nearest, so a film's different bonds can give much the same products. In a silicate X may have no second Si, so that the reaction there cuts no bridge between two Si. These reactions missed our thin check against measurements: the lowest energies of reaction were about 1.1 eV (530%) too low, the measured ones lay between our lowest and typical ones, and one of three orders was wrong. In small molecules all four functionals put such tops about 0.2 eV (15%) under CCSD(T)'s, so their agreement doesn't bound the error. A typical value is also unsure by about 0.2 eV (11 to 27%), from the choice of bonds. In films with a metal, a harder search moved values by up to 0.4 eV (about half their size), and a large molecule's typical ones by far more."], "members": [{"member": "Si–O", "r²SCAN+rVV10": 0.3, "r²SCAN": 0.63, "rev-vdW-DF2": 0.31, "PBE0-D3(BJ)": 0.28}, {"member": "Si–Si", "r²SCAN+rVV10": 0.76, "r²SCAN": 1.1, "rev-vdW-DF2": 0.84, "PBE0-D3(BJ)": 0.91}], "agreement": {"margin": 0.1, "all methods": {"on_each_member's_sign": {"agree": 2, "disagree": 0}, "on_each_pair's_order": {"agree": 1, "disagree": 0}}, "r²SCAN against r²SCAN+rVV10": {"on_each_member's_sign": {"agree": 2, "disagree": 0}, "on_each_pair's_order": {"agree": 1, "disagree": 0}, "mean_difference": 0.335, "mean_absolute_difference_as_percent_of_the_mean_size": 63.2, "mean_absolute_difference_in_changes_between_members_as_percent_of_their_mean_size": 2.2}, "rev-vdW-DF2 against r²SCAN+rVV10": {"on_each_member's_sign": {"agree": 2, "disagree": 0}, "on_each_pair's_order": {"agree": 1, "disagree": 0}, "mean_difference": 0.045, "mean_absolute_difference_as_percent_of_the_mean_size": 8.5, "mean_absolute_difference_in_changes_between_members_as_percent_of_their_mean_size": 15.2}, "PBE0-D3(BJ) against r²SCAN+rVV10": {"on_each_member's_sign": {"agree": 2, "disagree": 0}, "on_each_pair's_order": {"agree": 1, "disagree": 0}, "mean_difference": 0.065, "mean_absolute_difference_as_percent_of_the_mean_size": 16.0, "mean_absolute_difference_in_changes_between_members_as_percent_of_their_mean_size": 37.0}}}, {"quantity": "the barrier at the bond with the lowest top, in eV", "methods_and_checks": ["Plane-wave PAW DFT in VASP 6.6.1, at Γ, in periodic amorphous cells with no surface, which a learned potential quenched or annealed and DFT relaxed. The learned potential PET-MAD searched the bonds, and r²SCAN+rVV10 repeated a few. The other methods are single points at its structures. A molecule H–Y splits across a bond M–X, to give M–Y and X–H. It reacts, with no second one to help it, and energies have no zero-point term. A top is a path's highest saddle, and its barrier counts from the lowest minimum found before it, inside the film. A lowest value is among the few bonds that DFT repeated, and a typical one is a mean over about three near the potential's median. Energies over the free gas include the strain of making room in a cell of fixed volume, which a surface would spare, and which can outweigh the bonds' own energies in a dense film or for a large molecule. At a metal, Y usually ends among several cations, of which M is only one and needn't be the nearest, so a film's different bonds can give much the same products. In a silicate X may have no second Si, so that the reaction there cuts no bridge between two Si. These reactions missed our thin check against measurements: the lowest energies of reaction were about 1.1 eV (530%) too low, the measured ones lay between our lowest and typical ones, and one of three orders was wrong. In small molecules all four functionals put such tops about 0.2 eV (15%) under CCSD(T)'s, so their agreement doesn't bound the error. A typical value is also unsure by about 0.2 eV (11 to 27%), from the choice of bonds. In films with a metal, a harder search moved values by up to 0.4 eV (about half their size), and a large molecule's typical ones by far more."], "members": [{"member": "Si–O", "r²SCAN+rVV10": 0.48, "r²SCAN": 0.47, "rev-vdW-DF2": 0.38, "PBE0-D3(BJ)": 0.46}, {"member": "Si–Si", "r²SCAN+rVV10": 1.18, "r²SCAN": 1.2, "rev-vdW-DF2": 1.18, "PBE0-D3(BJ)": 1.34}], "agreement": {"margin": 0.1, "all methods": {"on_each_member's_sign": {"agree": 2, "disagree": 0}, "on_each_pair's_order": {"agree": 1, "disagree": 0}}, "r²SCAN against r²SCAN+rVV10": {"on_each_member's_sign": {"agree": 2, "disagree": 0}, "on_each_pair's_order": {"agree": 1, "disagree": 0}, "mean_difference": 0.005, "mean_absolute_difference_as_percent_of_the_mean_size": 1.8, "mean_absolute_difference_in_changes_between_members_as_percent_of_their_mean_size": 4.3}, "rev-vdW-DF2 against r²SCAN+rVV10": {"on_each_member's_sign": {"agree": 2, "disagree": 0}, "on_each_pair's_order": {"agree": 1, "disagree": 0}, "mean_difference": -0.05, "mean_absolute_difference_as_percent_of_the_mean_size": 6.0, "mean_absolute_difference_in_changes_between_members_as_percent_of_their_mean_size": 14.3}, "PBE0-D3(BJ) against r²SCAN+rVV10": {"on_each_member's_sign": {"agree": 2, "disagree": 0}, "on_each_pair's_order": {"agree": 1, "disagree": 0}, "mean_difference": 0.07, "mean_absolute_difference_as_percent_of_the_mean_size": 10.8, "mean_absolute_difference_in_changes_between_members_as_percent_of_their_mean_size": 25.7}}}, {"quantity": "the lowest energy of reaction, in eV", "methods_and_checks": ["Plane-wave PAW DFT in VASP 6.6.1, at Γ, in periodic amorphous cells with no surface, which a learned potential quenched or annealed and DFT relaxed. The learned potential PET-MAD searched the bonds, and r²SCAN+rVV10 repeated a few. The other methods are single points at its structures. A molecule H–Y splits across a bond M–X, to give M–Y and X–H. It reacts, with no second one to help it, and energies have no zero-point term. A top is a path's highest saddle, and its barrier counts from the lowest minimum found before it, inside the film. A lowest value is among the few bonds that DFT repeated, and a typical one is a mean over about three near the potential's median. Energies over the free gas include the strain of making room in a cell of fixed volume, which a surface would spare, and which can outweigh the bonds' own energies in a dense film or for a large molecule. At a metal, Y usually ends among several cations, of which M is only one and needn't be the nearest, so a film's different bonds can give much the same products. In a silicate X may have no second Si, so that the reaction there cuts no bridge between two Si. These reactions missed our thin check against measurements: the lowest energies of reaction were about 1.1 eV (530%) too low, the measured ones lay between our lowest and typical ones, and one of three orders was wrong. In small molecules all four functionals put such tops about 0.2 eV (15%) under CCSD(T)'s, so their agreement doesn't bound the error. A typical value is also unsure by about 0.2 eV (11 to 27%), from the choice of bonds. In films with a metal, a harder search moved values by up to 0.4 eV (about half their size), and a large molecule's typical ones by far more."], "members": [{"member": "Si–O", "r²SCAN+rVV10": -0.45, "r²SCAN": -0.12, "rev-vdW-DF2": -0.33, "PBE0-D3(BJ)": -0.49}, {"member": "Si–Si", "r²SCAN+rVV10": -0.91, "r²SCAN": -0.6, "rev-vdW-DF2": -0.67, "PBE0-D3(BJ)": -0.87}], "agreement": {"margin": 0.1, "all methods": {"on_each_member's_sign": {"agree": 2, "disagree": 0}, "on_each_pair's_order": {"agree": 1, "disagree": 0}}, "r²SCAN against r²SCAN+rVV10": {"on_each_member's_sign": {"agree": 2, "disagree": 0}, "on_each_pair's_order": {"agree": 1, "disagree": 0}, "mean_difference": 0.32, "mean_absolute_difference_as_percent_of_the_mean_size": 47.1, "mean_absolute_difference_in_changes_between_members_as_percent_of_their_mean_size": 4.3}, "rev-vdW-DF2 against r²SCAN+rVV10": {"on_each_member's_sign": {"agree": 2, "disagree": 0}, "on_each_pair's_order": {"agree": 1, "disagree": 0}, "mean_difference": 0.18, "mean_absolute_difference_as_percent_of_the_mean_size": 26.5, "mean_absolute_difference_in_changes_between_members_as_percent_of_their_mean_size": 26.1}, "PBE0-D3(BJ) against r²SCAN+rVV10": {"on_each_member's_sign": {"agree": 2, "disagree": 0}, "on_each_pair's_order": {"agree": 1, "disagree": 0}, "mean_difference": 0.0, "mean_absolute_difference_as_percent_of_the_mean_size": 5.9, "mean_absolute_difference_in_changes_between_members_as_percent_of_their_mean_size": 17.4}}}, {"quantity": "a typical top over the free gas, in eV", "methods_and_checks": ["Plane-wave PAW DFT in VASP 6.6.1, at Γ, in periodic amorphous cells with no surface, which a learned potential quenched or annealed and DFT relaxed. The learned potential PET-MAD searched the bonds, and r²SCAN+rVV10 repeated a few. The other methods are single points at its structures. A molecule H–Y splits across a bond M–X, to give M–Y and X–H. It reacts, with no second one to help it, and energies have no zero-point term. A top is a path's highest saddle, and its barrier counts from the lowest minimum found before it, inside the film. A lowest value is among the few bonds that DFT repeated, and a typical one is a mean over about three near the potential's median. Energies over the free gas include the strain of making room in a cell of fixed volume, which a surface would spare, and which can outweigh the bonds' own energies in a dense film or for a large molecule. At a metal, Y usually ends among several cations, of which M is only one and needn't be the nearest, so a film's different bonds can give much the same products. In a silicate X may have no second Si, so that the reaction there cuts no bridge between two Si. These reactions missed our thin check against measurements: the lowest energies of reaction were about 1.1 eV (530%) too low, the measured ones lay between our lowest and typical ones, and one of three orders was wrong. In small molecules all four functionals put such tops about 0.2 eV (15%) under CCSD(T)'s, so their agreement doesn't bound the error. A typical value is also unsure by about 0.2 eV (11 to 27%), from the choice of bonds. In films with a metal, a harder search moved values by up to 0.4 eV (about half their size), and a large molecule's typical ones by far more."], "members": [{"member": "Si–O", "note": "It's over 3 bonds. M and X stay bonded at 2 of them. A doubt at one of them: The path's own end is only 0.06 eV under its top, so the way on to the products' lowest form may pass higher.", "r²SCAN+rVV10": 1.56, "r²SCAN": 1.91, "rev-vdW-DF2": 1.54, "PBE0-D3(BJ)": 1.58}, {"member": "Si–Si", "note": "It's over 3 bonds. The potential found a path of this reaction's own at only 12 of 24 random bonds.", "r²SCAN+rVV10": 2.01, "r²SCAN": 2.36, "rev-vdW-DF2": 2.15, "PBE0-D3(BJ)": 2.13}], "agreement": {"margin": 0.1, "all methods": {"on_each_member's_sign": {"agree": 2, "disagree": 0}, "on_each_pair's_order": {"agree": 1, "disagree": 0}}, "r²SCAN against r²SCAN+rVV10": {"on_each_member's_sign": {"agree": 2, "disagree": 0}, "on_each_pair's_order": {"agree": 1, "disagree": 0}, "mean_difference": 0.35, "mean_absolute_difference_as_percent_of_the_mean_size": 19.6, "mean_absolute_difference_in_changes_between_members_as_percent_of_their_mean_size": 0.0}, "rev-vdW-DF2 against r²SCAN+rVV10": {"on_each_member's_sign": {"agree": 2, "disagree": 0}, "on_each_pair's_order": {"agree": 1, "disagree": 0}, "mean_difference": 0.06, "mean_absolute_difference_as_percent_of_the_mean_size": 4.5, "mean_absolute_difference_in_changes_between_members_as_percent_of_their_mean_size": 35.6}, "PBE0-D3(BJ) against r²SCAN+rVV10": {"on_each_member's_sign": {"agree": 2, "disagree": 0}, "on_each_pair's_order": {"agree": 1, "disagree": 0}, "mean_difference": 0.07, "mean_absolute_difference_as_percent_of_the_mean_size": 3.9, "mean_absolute_difference_in_changes_between_members_as_percent_of_their_mean_size": 22.2}}}, {"quantity": "a typical barrier, in eV", "methods_and_checks": ["Plane-wave PAW DFT in VASP 6.6.1, at Γ, in periodic amorphous cells with no surface, which a learned potential quenched or annealed and DFT relaxed. The learned potential PET-MAD searched the bonds, and r²SCAN+rVV10 repeated a few. The other methods are single points at its structures. A molecule H–Y splits across a bond M–X, to give M–Y and X–H. It reacts, with no second one to help it, and energies have no zero-point term. A top is a path's highest saddle, and its barrier counts from the lowest minimum found before it, inside the film. A lowest value is among the few bonds that DFT repeated, and a typical one is a mean over about three near the potential's median. Energies over the free gas include the strain of making room in a cell of fixed volume, which a surface would spare, and which can outweigh the bonds' own energies in a dense film or for a large molecule. At a metal, Y usually ends among several cations, of which M is only one and needn't be the nearest, so a film's different bonds can give much the same products. In a silicate X may have no second Si, so that the reaction there cuts no bridge between two Si. These reactions missed our thin check against measurements: the lowest energies of reaction were about 1.1 eV (530%) too low, the measured ones lay between our lowest and typical ones, and one of three orders was wrong. In small molecules all four functionals put such tops about 0.2 eV (15%) under CCSD(T)'s, so their agreement doesn't bound the error. A typical value is also unsure by about 0.2 eV (11 to 27%), from the choice of bonds. In films with a metal, a harder search moved values by up to 0.4 eV (about half their size), and a large molecule's typical ones by far more."], "members": [{"member": "Si–O", "note": "It's over 3 bonds. M and X stay bonded at 2 of them. A doubt at one of them: The path's own end is only 0.06 eV under its top, so the way on to the products' lowest form may pass higher.", "r²SCAN+rVV10": 1.4, "r²SCAN": 1.41, "rev-vdW-DF2": 1.29, "PBE0-D3(BJ)": 1.42}, {"member": "Si–Si", "note": "It's over 3 bonds. The potential found a path of this reaction's own at only 12 of 24 random bonds.", "r²SCAN+rVV10": 1.45, "r²SCAN": 1.46, "rev-vdW-DF2": 1.49, "PBE0-D3(BJ)": 1.59}], "agreement": {"margin": 0.1, "all methods": {"on_each_member's_sign": {"agree": 2, "disagree": 0}, "on_each_pair's_order": {"agree": 0, "disagree": 0, "too_close_to_tell": 1}}, "r²SCAN against r²SCAN+rVV10": {"on_each_member's_sign": {"agree": 2, "disagree": 0}, "on_each_pair's_order": {"agree": 0, "disagree": 0, "too_close_to_tell": 1}, "mean_difference": 0.01, "mean_absolute_difference_as_percent_of_the_mean_size": 0.7, "mean_absolute_difference_in_changes_between_members_as_percent_of_their_mean_size": null}, "rev-vdW-DF2 against r²SCAN+rVV10": {"on_each_member's_sign": {"agree": 2, "disagree": 0}, "on_each_pair's_order": {"agree": 0, "disagree": 0, "too_close_to_tell": 1}, "mean_difference": -0.035, "mean_absolute_difference_as_percent_of_the_mean_size": 5.3, "mean_absolute_difference_in_changes_between_members_as_percent_of_their_mean_size": null}, "PBE0-D3(BJ) against r²SCAN+rVV10": {"on_each_member's_sign": {"agree": 2, "disagree": 0}, "on_each_pair's_order": {"agree": 0, "disagree": 0, "too_close_to_tell": 1}, "mean_difference": 0.08, "mean_absolute_difference_as_percent_of_the_mean_size": 5.6, "mean_absolute_difference_in_changes_between_members_as_percent_of_their_mean_size": null}}}, {"quantity": "a typical energy of reaction, in eV", "methods_and_checks": ["Plane-wave PAW DFT in VASP 6.6.1, at Γ, in periodic amorphous cells with no surface, which a learned potential quenched or annealed and DFT relaxed. The learned potential PET-MAD searched the bonds, and r²SCAN+rVV10 repeated a few. The other methods are single points at its structures. A molecule H–Y splits across a bond M–X, to give M–Y and X–H. It reacts, with no second one to help it, and energies have no zero-point term. A top is a path's highest saddle, and its barrier counts from the lowest minimum found before it, inside the film. A lowest value is among the few bonds that DFT repeated, and a typical one is a mean over about three near the potential's median. Energies over the free gas include the strain of making room in a cell of fixed volume, which a surface would spare, and which can outweigh the bonds' own energies in a dense film or for a large molecule. At a metal, Y usually ends among several cations, of which M is only one and needn't be the nearest, so a film's different bonds can give much the same products. In a silicate X may have no second Si, so that the reaction there cuts no bridge between two Si. These reactions missed our thin check against measurements: the lowest energies of reaction were about 1.1 eV (530%) too low, the measured ones lay between our lowest and typical ones, and one of three orders was wrong. In small molecules all four functionals put such tops about 0.2 eV (15%) under CCSD(T)'s, so their agreement doesn't bound the error. A typical value is also unsure by about 0.2 eV (11 to 27%), from the choice of bonds. In films with a metal, a harder search moved values by up to 0.4 eV (about half their size), and a large molecule's typical ones by far more."], "members": [{"member": "Si–O", "note": "It's over 3 bonds. M and X stay bonded at 2 of them.", "r²SCAN+rVV10": 1.31, "r²SCAN": 1.66, "rev-vdW-DF2": 1.24, "PBE0-D3(BJ)": 1.31}, {"member": "Si–Si", "note": "It's over 3 bonds. The potential found a path of this reaction's own at only 12 of 24 random bonds.", "r²SCAN+rVV10": 1.13, "r²SCAN": 1.47, "rev-vdW-DF2": 1.33, "PBE0-D3(BJ)": 1.19}], "agreement": {"margin": 0.1, "all methods": {"on_each_member's_sign": {"agree": 2, "disagree": 0}, "on_each_pair's_order": {"agree": 0, "disagree": 0, "too_close_to_tell": 1}}, "r²SCAN against r²SCAN+rVV10": {"on_each_member's_sign": {"agree": 2, "disagree": 0}, "on_each_pair's_order": {"agree": 1, "disagree": 0}, "mean_difference": 0.345, "mean_absolute_difference_as_percent_of_the_mean_size": 28.3, "mean_absolute_difference_in_changes_between_members_as_percent_of_their_mean_size": 5.6}, "rev-vdW-DF2 against r²SCAN+rVV10": {"on_each_member's_sign": {"agree": 2, "disagree": 0}, "on_each_pair's_order": {"agree": 0, "disagree": 0, "too_close_to_tell": 1}, "mean_difference": 0.065, "mean_absolute_difference_as_percent_of_the_mean_size": 11.1, "mean_absolute_difference_in_changes_between_members_as_percent_of_their_mean_size": 150.0}, "PBE0-D3(BJ) against r²SCAN+rVV10": {"on_each_member's_sign": {"agree": 2, "disagree": 0}, "on_each_pair's_order": {"agree": 1, "disagree": 0}, "mean_difference": 0.03, "mean_absolute_difference_as_percent_of_the_mean_size": 2.5, "mean_absolute_difference_in_changes_between_members_as_percent_of_their_mean_size": 33.3}}}]}